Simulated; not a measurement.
{"formula": "InNb4O5F", "space_group": "P4/mmm", "property": "orbital make-up of the electronic states", "method": {"name": "r²SCAN, with Löwdin's projections of the states", "program": "our DFT code", "known_error": "In our tests on 61 crystals, our DFT code and VASP agreed within 0.05 eV on a centre and 1 point on a share nine times in ten, but another choice of orbitals often changes a share by 10 to 60% of itself, and typically moves a centre by 0.1 eV, or by 0.3 for an early metal's d and 0.7 for a metal's p."}, "notes": ["Our DFT code projects the states on free atoms' orbitals, made orthogonal by Löwdin's method, and our own script averages over energy, so counts and shares are approximate.", "A shell's centre is the mean energy of the middle 80% of its filled states, over all its element's atoms, and its marks are the means around their 10% and 90% points. Its count includes its share of the bonds, so a formally empty shell has one too.", "What a shell has below the lowest energy that is counted, as in the 2s bands of N, O and F, is left out, so its count can be short.", "Energies are from the Fermi level, and states are counted down to −12 eV, or −17 for In 5s. A shell may have gaps between its marks, so its centre is a mean and needn't be a level. Weight in a distant band can pull a mark far out, and the centre too.", "Densities of states are of both spins, and are converged to about 5%, except beside narrow peaks and in dips. Those at the Fermi level are averaged over about 0.1 eV, so beside a steep edge they take in its tail.", "The rest of the states lies in shells that aren't named, such as most elements' outer s, or in no orbital, as between the atoms. Most metals' empty p shells aren't projected on, so their neighbours' counts and shares take in part of that weight.", "These states are calculated without spin–orbit coupling, which would split In 5p."], "structure": {"cell": {"a": 4.168, "c": 8.497}, "sites": [["In", "1a", 0, 0, 0], ["Nb", "2e", 0, 0.5, 0.5], ["Nb", "2h", 0.5, 0.5, 0.2632], ["O", "1b", 0, 0, 0.5], ["O", "4i", 0, 0.5, 0.2534], ["F", "1c", 0.5, 0.5, 0]], "relaxed_in": "r²SCAN", "starting_structure": "a calculated one, made by putting other elements into a structure from the Materials Project or the Crystallography Open Database and relaxing it with the learned potential PET-OMat"}, "values": {"filled_shells": {"In 5s": {"electrons_per_atom": 1.8, "centre_eV": -3.27, "lower_mark_eV": -7.6, "upper_mark_eV": -2.2}, "In 5p": {"electrons_per_atom": 0.5, "centre_eV": -6.15, "lower_mark_eV": -7.7, "upper_mark_eV": -3.2}, "Nb 4d": {"electrons_per_atom": 3.4, "centre_eV": -3.47, "lower_mark_eV": -7.5, "upper_mark_eV": -0.5}, "O 2p": {"electrons_per_atom": 4.8, "centre_eV": -5.74, "lower_mark_eV": -7.6, "upper_mark_eV": -3.8}, "F 2p": {"electrons_per_atom": 5.6, "centre_eV": -7.03, "lower_mark_eV": -7.9, "upper_mark_eV": -5.0}}, "states_at_the_fermi_level_per_eV_per_atom": 0.18, "mean_states_per_eV_per_atom_in_ranges_from_the_fermi_level": {"−1.5 to 0 eV": 0.26, "−0.3 to 0 eV": 0.23, "0 to 0.3 eV": 0.16, "0 to 1.5 eV": 0.33}, "shares_at_the_fermi_level_percent": {"Nb 4d": 88, "O 2p": 6, "F 2p": 1, "In 5p": 1, "the rest": 3}, "states_at_the_fermi_level_per_eV_per_atom_of_its_element": {"In 5s": 0.002, "In 5p": 0.014, "Nb 4d": 0.43, "O 2p": 0.025, "F 2p": 0.029}}, "ground_state": {"method": "r²SCAN", "program": "our DFT code", "energy_above_hull_meV_per_atom": 74, "magnetic_order": "none"}, "notes_on_the_results": {"notes": ["Within 1.5 eV of the Fermi level the density of states, per eV and atom and averaged over about 0.1 eV, is highest (0.67) at +1.20 eV. Within 1.5 eV of the Fermi level it is lowest (0.15) at +0.40 eV."]}, "run_times": {"this_property": ["Our DFT code, r²SCAN single point with density of states (11 atoms, 405 k-points, 2,048-point k-mesh for the density of states): 15 s on 16 vCPUs (AMD EPYC)."]}}